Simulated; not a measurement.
{"formula": "ErPdZn", "space_group": "P-62m", "property": "surface energy and work function", "of": {"face": "(1 1 -2 1)", "terminations": ["PdZn, with Er at 0.49 Å beneath it as cut", "2 Pd, with 2 Er at 0.25 Å beneath it as cut"]}, "method": {"name": "r²SCAN on a slab", "program": "our DFT code", "known_error": "In our r²SCAN tests, work functions were 0.2 eV too low on average and up to 0.7 (37 faces of 16 crystals), and five elements' mean surface energies within 21% of measurement; compounds' are untested."}, "notes": ["The surface stress is rough: in our test on one face of a metal, it went from 0.8 to 1.9 N/m with the mesh and the thickness.", "The cut breaks 13.8 Er–Zn (3.12 to 3.17 Å), 10.7 Er–Pd (2.90 to 2.91 Å), 7.7 Pd–Zn (2.62 to 2.74 Å) and 3.1 Zn–Zn (3.14 Å) bonds per nm², for the two new faces together.", "The slab's two sides differ, so its energy and stress are their means, and any pair of numbers is in the order of the terminations.", "The slab is bare and stoichiometric. A learned potential (PET-OMat) chose its cut and starting positions, from which r²SCAN relaxed it, with its middle held. A reconstruction may have been missed, and no other thickness was tried.", "The remaining notes are on the crystal's structure and ground state.", "A real form can lie above another if it is made at high pressure or temperature. DFT can also misrank two forms, as r²SCAN puts rutile above anatase, and hcp Co above bcc.", "Er is calculated as trivalent, with its 4f electrons held in the core, so their moment and levels are left out. Its PAW file is pslibrary's, regenerated with an added f projector that was set by agreement with VASP."], "caution": "The crystal's structure or ground state is in some doubt; see the notes after the results.", "values": {"mean_surface_energy_J_per_m2": 1.22, "work_function_eV": [3.82, 3.48], "mean_tensile_surface_stress_averaged_over_directions_N_per_m": 0.8, "outer_atoms_move_out_from_slab_middle_A": [{"Pd": -0.11, "Zn": -0.13}, {"Pd": -0.16}]}, "structure": {"cell": {"a": 7.196, "c": 3.794}, "sites": [["Er", "3f", 0.4044, 0, 0], ["Pd", "1a", 0, 0, 0], ["Pd", "2d", "1/3", "2/3", 0.5], ["Zn", "3g", 0.7481, 0, 0.5]], "relaxed_in": "r²SCAN", "starting_structure": "a calculated one from the Materials Project", "slab": {"atoms": 36, "thickness_A": 10.4, "surface_cell": {"a": 8.14, "b": 8.14, "gamma": 100.0}}}, "ground_state": {"method": "r²SCAN", "program": "our DFT code", "energy_above_hull_meV_per_atom": 14, "magnetic_order_without_4f_moments": "none"}, "notes_on_the_results": {"notes": ["The remaining notes are on the crystal's structure and ground state.", "The crystal lies 14 meV per atom above another structure of this formula, one built by analogy with a form of ErPtZn, in space group Pnma."]}, "run_times": {"this_property": ["The learned potential PET-OMat, first guess at the structure, which DFT may not use (9 atoms): 10 s on 4 vCPUs (AMD EPYC).", "The learned potential PET-OMat, screening and relaxations of candidate slabs, 3 runs (at most 112 atoms): from 30 s (1 face) to 4.2 min (10 faces) on 16 vCPUs (AMD EPYC), summing to 5.8 min.", "Our DFT code, r²SCAN relaxation in a fixed cell, 5 runs (cell with vacuum): from 28 s (27 atoms, 36 k-points, 4 steps) to 2.5 min (54 atoms, 30 k-points, 5 steps) on 16 vCPUs (AMD EPYC), summing to 6.2 min.", "Our DFT code, r²SCAN single point, 6 runs: from 27 s (27 atoms, 64 k-points, cell with vacuum) to 3.5 min (54 atoms, 60 k-points, cell with vacuum) on 16 vCPUs (AMD EPYC), summing to 8.7 min.", "Our DFT code, r²SCAN single point, 3 runs (9 atoms): from 34 s (1,152 k-points) to 1.9 min (1,320 k-points) on 4 vCPUs (AMD EPYC), summing to 4.3 min.", "Together these used 5.8 vCPU-hours.", "These runs were for 5 cuts of its faces together."]}}